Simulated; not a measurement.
{"material": "Bi₂Se₃ on InSe, antiparallel", "series": ["One layer on InSe, antiparallel, on a common lattice: the upper layer changes", "Bi₂Se₃ on one layer, antiparallel, on a common lattice: the lower layer changes"], "method": "Plane-wave PAW DFT in VASP, with static nuclei and a dipole correction, for a free-standing stack. It's relaxed in r²SCAN+rVV10 at 380 eV and 9×9 k-points, and again in each of rev-vdW-DF2, optB86b-vdW and LDA, on that method's own lattice. The layers are strained to one lattice, at which their tensions cancel, so there is no moiré. HSE06-D3(BJ) gives single points on the r²SCAN+rVV10 structures, at 380 eV and 9×9 k-points. Levels are generalised Kohn–Sham ones, on the mesh and the lines of symmetry, or for HSE06 on its mesh and at the main method's edges and valleys. Spin–orbit coupling is left out unless it's named, and starts with spin were tried in r²SCAN+rVV10. Each layer's type of structure is assumed, and it may never have been made in that form. The whole upper layer is shifted along the cell's long diagonal, and at each shift only its mean place in the plane is held. Each stacking keeps its symmetry, which in the hollows is threefold. Barriers and stresses are read from a Fourier series through those energies and slopes. Real bilayers switch by moving their walls, so the barrier gives no coercive field. The FFT grids are set by hand, so that compared runs share them, and VASP warns wherever one is under its accurate size.", "definitions": "In the eclipsed stacking the facing anions lie over each other, and the hollow ones are a third and two thirds of the cell's long diagonal from it. A stacking's letters are its planes' sites from the bottom, with capitals for the anions and a space between layers. Two layers are parallel if the sites run the same way from the first plane of each to its second. The binding energy is against the layers alone on the same lattice, per area of one interface, and a spacing is between the facing planes of atoms. The potential's step is the electrostatic potential in the vacuum above less that below, and so is positive where the dipole points up. An electron's vacuum level is that much higher below than above. The polarisation is the dipole per area, which is ε₀ times the step. The moved electrons are those that cross the middle of a gap as the layers are put together.", "known_errors": ["Against measurements, r²SCAN+rVV10's mean absolute error, as a share of their mean, is 16% for the steps of BN's and four dichalcogenides' parallel stacks of 2 to 6 layers (chiefly Wang et al., arXiv:2108.07659, and Cao et al., arXiv:2407.20303; 14 values, mostly too low; 18% in changes between like cases, with 13 of 16 the right way; mark met); 2.8% for a BN bilayer's steps up to 1.7 GPa (arXiv:2609.30491; 5 values, mostly too high; 13% in changes between like cases, with 10 of 10 the right way; mark met); 6% for the splittings at K between the layers of WSe₂ (2 values; 36% in changes between like cases, with 1 of 1 the right way; mark met); 7% for bilayers' shear modes (10 values, mostly too low; 29% in changes between like cases, with 4 of 4 the right way; mark met); 6% for their breathing modes (7 values, mostly too low; 48% in changes between like cases, with 5 of 5 the right way; mark met); 51% for a shear wall's width in WS₂ (Weston et al., arXiv:1911.12664, who don't define it; 1 value, too high; mark missed); 0.3% for hexagonal layers' lattice constants, against their bulk crystals' (11 values, mostly too high; 2.2% in changes between like cases, with 53 of 53 the right way; mark met); 1.6% for the distances between layers' middles, against their bulk crystals' (13 values, mostly too high; 3.4% in changes between like cases, with 67 of 67 the right way; mark met). The marks are our own, and were set beforehand.", "Barriers and binding energies weren't checked against measurements. In an early sample of these bilayers, the bridge's energy differs from the RPA's by 6% (40 cases, and 30% at worst) in r²SCAN+rVV10, and by 77% (40 cases, mostly above, and 124% at worst) in HSE06-D3(BJ). Neither the RPA nor HSE06-D3(BJ) has its own spacings, on which that energy depends steeply.", "The LDA has no long-range dispersion. Its binding energies in an early sample of bilayers differ from r²SCAN+rVV10's by 34% (144 cases, mostly below, and 50% at worst).", "In an early sample, Quantum ESPRESSO differs from VASP by 7% (47 cases, mostly below, and at worst −9.9 against +1.9 mV) in the step, and 11% (56 cases, mostly below, and 18% at worst) in the bridge's energy. Each such percentage is the sum of the differences' sizes over the sum of the values'. A later case can differ by more than the sample's worst.", "A Janus layer's own step differs between the codes through Quantum ESPRESSO's potentials, which were made for PBE. In one MoSSe layer its step is 11% under VASP's with PseudoDojo's and 5% over with SG15's, while harder potentials move VASP's by under 2%.", "Band edges and gaps weren't checked against measurements. These methods' gaps, HSE06's included, are usually under a free layer's quasiparticle gap.", "That coupling would move an edge on those atoms by tenths of an eV, and usually narrow the gap."], "layers_from_the_bottom": [{"layer": "InSe", "structure": "of GaSe's type", "r²SCAN+rVV10": {"own_lattice_constant_A": 4.005, "strain_percent": 1.66, "size_of_its_own_step_V": 0.0}}, {"layer": "Bi₂Se₃", "structure": "of Bi₂Se₃'s type", "r²SCAN+rVV10": {"own_lattice_constant_A": 4.127, "strain_percent": -1.35, "size_of_its_own_step_V": 0.0}}], "symmetry": "The two hollow stackings aren't related by symmetry, so they can differ in energy, and their dipoles needn't be opposite.", "lattice_constant_A": {"r²SCAN+rVV10": 4.071, "rev-vdW-DF2": 4.094, "optB86b-vdW": 4.083, "LDA": 4.02}, "binding_energy_in_the_lower_hollow_meV_per_A2": {"r²SCAN+rVV10": 16.25, "LDA": 13.25}, "stackings": {"first hollow": {"sites": "AbbA BaCbA", "spacing_A": {"r²SCAN+rVV10": 3.077, "rev-vdW-DF2": 2.981, "optB86b-vdW": 2.98, "LDA": 2.834}, "upward_force_left_on_the_upper_layer_eV_per_A_per_cell": {"HSE06-D3(BJ)": -0.104}, "electrons_moved_up_1e12_per_cm2": {"r²SCAN+rVV10": [0.43]}, "shear_mode_of_rigid_layers_per_cm": {"r²SCAN+rVV10": 10.7, "optB86b-vdW": 10.3, "LDA": 10.7}, "breathing_mode_of_rigid_layers_per_cm": {"r²SCAN+rVV10": 21.8, "rev-vdW-DF2": 22.0, "optB86b-vdW": 22.1, "LDA": 24.2}, "gap_eV": {"r²SCAN+rVV10": 1.064, "rev-vdW-DF2": 0.702, "optB86b-vdW": 0.748, "LDA": 0.649, "HSE06": 1.299}, "valence_and_conduction_edges_against_the_vacuum_above_eV": {"r²SCAN+rVV10": [-5.854, -4.791], "rev-vdW-DF2": [-5.802, -5.101], "optB86b-vdW": [-5.762, -5.013], "LDA": [-5.72, -5.071], "HSE06": [-6.043, -4.744]}, "their_places": {"r²SCAN+rVV10": ["0.12 of the way from Γ to K, with 57% and 43% on the layers from the bottom", "Γ, with 8% and 92% on the layers from the bottom"], "HSE06": ["0.12 of the way from Γ to K, with 52% and 48% on the layers from the bottom", "Γ, with 7% and 93% on the layers from the bottom"]}}, "second hollow": {"sites": "AbbA CbAcB", "energy_over_the_first_hollow_meV_per_cell": {"r²SCAN+rVV10": -6.22, "LDA": -26.28, "HSE06-D3(BJ)": -23.13}, "spacing_A": {"r²SCAN+rVV10": 2.964, "rev-vdW-DF2": 2.788, "optB86b-vdW": 2.795, "LDA": 2.6}, "upward_force_left_on_the_upper_layer_eV_per_A_per_cell": {"HSE06-D3(BJ)": -0.119}, "electrons_moved_up_1e12_per_cm2": {"r²SCAN+rVV10": [0.86]}, "shear_mode_of_rigid_layers_per_cm": {"r²SCAN+rVV10": 12.7, "optB86b-vdW": 14.3, "LDA": 16.9}, "breathing_mode_of_rigid_layers_per_cm": {"r²SCAN+rVV10": 20.1, "rev-vdW-DF2": 21.0, "optB86b-vdW": 20.9, "LDA": 23.5}, "gap_eV": {"r²SCAN+rVV10": 1.029, "rev-vdW-DF2": 0.648, "optB86b-vdW": 0.695, "LDA": 0.582, "HSE06": 1.262}, "valence_and_conduction_edges_against_the_vacuum_above_eV": {"r²SCAN+rVV10": [-5.83, -4.801], "rev-vdW-DF2": [-5.766, -5.117], "optB86b-vdW": [-5.724, -5.029], "LDA": [-5.673, -5.091], "HSE06": [-6.015, -4.753]}, "their_places": {"r²SCAN+rVV10": ["0.12 of the way from Γ to K, with 58% and 42% on the layers from the bottom", "Γ, with 8% and 92% on the layers from the bottom"], "HSE06": ["0.12 of the way from Γ to K, with 53% and 47% on the layers from the bottom", "Γ, with 7% and 93% on the layers from the bottom"]}}, "bridge": {"sites": "midway between the hollows", "energy_over_the_first_hollow_meV_per_cell": {"r²SCAN+rVV10": 17.26, "LDA": 12.52, "HSE06-D3(BJ)": 21.07}, "spacing_A": {"r²SCAN+rVV10": 3.162, "LDA": 2.885}, "upward_force_left_on_the_upper_layer_eV_per_A_per_cell": {"HSE06-D3(BJ)": -0.108}}, "eclipsed": {"sites": "AbbA AcBaC", "energy_over_the_first_hollow_meV_per_cell": {"r²SCAN+rVV10": 89.42, "LDA": 80.67, "HSE06-D3(BJ)": 138.4}, "spacing_A": {"r²SCAN+rVV10": 3.777, "rev-vdW-DF2": 3.662, "optB86b-vdW": 3.659, "LDA": 3.544}, "upward_force_left_on_the_upper_layer_eV_per_A_per_cell": {"HSE06-D3(BJ)": -0.089}}}, "sliding_between_the_hollows": {"change_in_the_step_from_the_first_to_the_second_mV": {"r²SCAN+rVV10": -17.7, "rev-vdW-DF2": -24.5, "optB86b-vdW": -22.2, "HSE06-D3(BJ)": -13.9}, "half_the_change_in_polarisation_pC_per_m": {"r²SCAN+rVV10": 0.078, "rev-vdW-DF2": 0.108, "optB86b-vdW": 0.098, "HSE06-D3(BJ)": 0.062}, "barrier_from_the_lower_hollow_meV_per_cell": {"r²SCAN+rVV10": 23.49, "LDA": 39.31}, "barrier_from_the_lower_hollow_meV_per_A2": {"r²SCAN+rVV10": 1.636, "LDA": 2.809}, "barrier_from_the_higher_hollow_meV_per_cell": {"r²SCAN+rVV10": 17.27, "LDA": 13.03}, "largest_shear_stress_out_of_the_lower_hollow_MPa": {"r²SCAN+rVV10": 356.0, "LDA": 598.0}}, "r²SCAN+rVV10_along_the_long_diagonal": {"shift_from_the_eclipsed_stacking_A": [0.0, 1.175, 2.351, 2.938, 3.526, 4.114, 4.701, 5.877], "energy_meV_per_cell": [89.42, 56.48, 0.0, 9.93, 17.26, 7.36, -6.22, 57.21], "spacing_A": [3.777, 3.464, 3.077, 3.131, 3.162, 3.064, 2.964, 3.455]}, "r²SCAN+rVV10_structure_in_the_second_hollow": {"cell_A": [[3.526, -2.0357, 0.0], [3.526, 2.0357, 0.0], [0.0, 0.0, 30.0]], "fractional_positions": {"Se": "0.0000 0.0000 0.2438; 0.0000 0.0000 0.4198; 0.6667 0.6667 0.5186; 0.0000 0.0000 0.6372; 0.3333 0.3333 0.7559", "In": "0.3333 0.3333 0.2853; 0.3333 0.3333 0.3784", "Bi": "0.3333 0.3333 0.5717; 0.6667 0.6667 0.7029"}}, "run_times": ["r²SCAN+rVV10 relaxation in VASP, 8 runs (4 to 5 atoms): 83 to 314 s each on 8 vCPUs (AMD EPYC, Intel Xeon).", "r²SCAN+rVV10 relaxation in VASP, 12 runs (4 to 9 atoms): 180 to 1,482 s each on 16 vCPUs (AMD EPYC, Intel Xeon).", "r²SCAN+rVV10 single point and bands in VASP, 2 runs (9 atoms): 779 to 791 s each on 16 vCPUs (AMD EPYC).", "r²SCAN+rVV10 single points in VASP, 2 runs (9 atoms): 762 to 780 s each on 16 vCPUs (AMD EPYC, Intel Xeon).", "rev-vdW-DF2 relaxation in VASP, 13 runs (4 to 9 atoms): 46 to 512 s each on 8 vCPUs (AMD EPYC).", "rev-vdW-DF2 relaxation in VASP, 5 runs (9 atoms): 351 to 612 s each on 16 vCPUs (AMD EPYC).", "rev-vdW-DF2 single point and bands in VASP, 2 runs (9 atoms): 224 to 303 s each on 16 vCPUs (Intel Xeon).", "rev-vdW-DF2 single point and bands with spin–orbit coupling in VASP, 2 runs (9 atoms): 582 to 584 s each on 32 vCPUs (AMD EPYC).", "rev-vdW-DF2 single points in VASP, 2 runs (9 atoms): 557 to 1,107 s each on 8 vCPUs (AMD EPYC).", "optB86b-vdW relaxation in VASP, 13 runs (4 to 9 atoms): 46 to 453 s each on 8 vCPUs (AMD EPYC, Intel Xeon).", "optB86b-vdW relaxation in VASP, 5 runs (9 atoms): 362 to 546 s each on 16 vCPUs (AMD EPYC).", "optB86b-vdW single point and bands in VASP, 2 runs (9 atoms): 104 to 267 s each on 16 vCPUs (AMD EPYC).", "optB86b-vdW single points in VASP, 2 runs (9 atoms): 533 to 671 s each on 8 vCPUs (AMD EPYC).", "LDA relaxation in VASP, 13 runs (4 to 9 atoms): 20 to 279 s each on 8 vCPUs (AMD EPYC, Intel Xeon).", "LDA relaxation in VASP, 5 runs (9 atoms): 479 to 617 s each on 16 vCPUs (AMD EPYC).", "LDA single point and bands in VASP, 2 runs (9 atoms): 149 to 155 s each on 16 vCPUs (AMD EPYC).", "LDA single points in VASP, 2 runs (9 atoms): 525 to 941 s each on 8 vCPUs (AMD EPYC).", "HSE06-D3(BJ) single point in VASP, 4 runs (9 atoms): 2,157 to 5,727 s each on 32 vCPUs (AMD EPYC, Intel Xeon).", "r²SCAN+rVV10 single points with spin in VASP, 2 runs (9 atoms): 933 to 991 s each on 16 vCPUs (AMD EPYC).", "r²SCAN+rVV10 single points of the layers, together and alone, in VASP, 2 runs (9 atoms): 237 to 300 s each on 16 vCPUs (AMD EPYC, Intel Xeon).", "r²SCAN+rVV10 relaxation in VASP (9 atoms): 900 s on 32 vCPUs (AMD EPYC)."]}